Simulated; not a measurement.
{"material": "amorphous Be₀.₈Si₀.₂O₁.₂ on GaN", "family": "amorphous insulators on GaN and silicon carbide", "design": {"channel": "GaN", "host": "Be", "guest": "Si", "share": 0.2, "nitrogen": 0}, "what": "band alignment of amorphous Be₀.₈Si₀.₂O₁.₂ on GaN(0001)", "method": "The line-up is the mean of 10 stacks in r²SCAN, and the insulator's edges are the median of 6 vibrating cells in dielectric-dependent PBE0. All were quenched with the learned potential PET-MAD. The channel's edges are HSE06's, with spin–orbit coupling. The code is our DFT code, but for the channel's lattice and spin–orbit shift and the permittivity, which are VASP's. The interfaces are abrupt, with no interlayer. A stack has a gap if r²SCAN gives it over 0.3 eV at its one k-point. The others are averaged in, and the barriers are unsound if they are the majority. The optical permittivity is from r²SCAN in VASP.", "check_against_measurements": {"summary": "Barriers for holes were compared with 18 photoemission values from three groups, mostly of simple oxides on GaN. A change of insulator within one group's values was 0.63 eV off, against 1.03 eV for predicting no change, but among the metal oxides alone it was hardly better than predicting no change. Barriers for electrons failed the same check (1.6 eV off, no better than no change), and oxynitrides, the interface's own dipole and the other properties are unchecked.", "properties": {"barrier for holes": {"bar": "missed, with an error in a change of 0.63 eV, where 0.5 was allowed and predicting no change gives 1.03", "least_change_taken_as_resolved": "0.65 eV"}}, "failed": {"barrier for electrons": "an error in a change of 1.63 eV, against a bar of 0.50 and 1.60 for predicting no change"}}, "known_limit": "Against 12 measured cases on GaN and SiC, ten of this method's conduction edges were within about 0.8 eV, as often high as low. MgO's was about 3 eV too low, and that of an oxide of Al and Ti 1.5 eV too high. So a change in the barrier for electrons between insulators was no better than predicting none.", "caveats": ["By our own rule, a cell is partly crystallised if its cations' strongest Bragg peak is over half a perfect crystal's. Glassy ones have 0.15 to 0.4 of it, and some lie between.", "The hybrid's gaps of these glasses can miss those of real films by about 2 eV either way. Silica's is 9.9 eV against a measured 8.9 (Afanas'ev and Stesmans, 2000), and MgO's barriers on GaN are 2.3 eV for holes and 0.1 for electrons, against a measured 1.2 and 2.8 (Supardan and colleagues, 2019)."], "percent_of_stacks_with_a_gap": 100.0, "channel_gap_ev": 3.154, "values": {"electron_barrier_ev": 3.382, "hole_barrier_ev": 1.819, "insulator_gap_ev": 8.355, "density_g_cm3": 2.326, "optical_permittivity": 2.467}, "standard_errors_of_sampling": {"electron_barrier_ev": 0.107, "hole_barrier_ev": 0.12, "insulator_gap_ev": 0.097, "density_g_cm3": 0.019, "optical_permittivity": 0.015}, "partly_crystallised_but_counted_with_the_rest": {"stacks": "0 of 10", "cells_of_the_glass": "0 of 6"}, "definitions": "The barrier for holes is the channel's valence edge less the insulator's, and that for electrons is the insulator's conduction edge less the channel's. By our own rule, the glass's valence edge passes over one filled level for every 20 anions, which in oxides usually puts it 0.2 to 0.7 eV under the highest, and with nitrogen can put it further. Its conduction edge passes over up to as many empty levels that are spread over fewer than ten atoms.", "run_times": ["r²SCAN and HSE06 on the channel's crystal in our DFT code (4 atoms): 11 s on 16 vCPUs (Intel Xeon).", "melt, quench and vibrations of the glass with PET-MAD, 6 runs (143 atoms): 2,353 to 3,556 s each on 4 vCPUs (AMD EPYC).", "r²SCAN relaxation of the glass in our DFT code, 6 runs (143 atoms): 131 to 321 s each on 16 vCPUs (AMD EPYC, Intel Xeon).", "levels of the glass in our DFT code, once with HSE06 and twice with dielectric-dependent PBE0, 6 runs (143 atoms): 154 to 404 s each on 16 vCPUs (AMD EPYC, Intel Xeon).", "melt and quench of the insulator on the channel with PET-MAD, 10 runs (320 atoms): 1,354 to 3,474 s each on 16 vCPUs (AMD EPYC).", "r²SCAN relaxation of the stack in our DFT code, 10 runs (410 atoms): 277 to 821 s each on 16 vCPUs (AMD EPYC, Intel Xeon)."]}